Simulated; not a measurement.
{"material": "amorphous Hf₀.₇Al₀.₃O₁.₈₅ on monolayer MoS₂", "family": "amorphous insulators on monolayer channels", "design": {"channel": "MoS2", "host": "Hf", "guest": "Al", "share": 0.3, "nitrogen": 0}, "what": "one periodic stack of amorphous Hf₀.₇Al₀.₃O₁.₈₅ and monolayer MoS₂, with two interfaces", "formula": "Al12Hf28Mo12H8O78S24", "method": "A stack is periodic, with one perfect trigonal prismatic sheet of 12 formula units between the two faces of a film of the insulator. The film was melted and quenched alone by the learned potential PET-MAD, with every mass set to 25 u, and four hydrogens on each face, which extra anions balance (two H₂O in an oxide). Restraints kept it within 21 Å, the anions apart, and each hydrogen on an anion near its face. That potential, with D3's dispersion, laid the sheet on the film and set the stack's height. Then r²SCAN+rVV10 relaxed its atoms for up to about eight steps at Γ, and r²SCAN at one other k-point lined up the sheet and the film's middle by the potentials at their atoms. The insulator's edges are medians over 6 cells of the glass alone, which PET-MAD quenched and r²SCAN relaxed. They are from PBE0 with 1/ε∞ of exact exchange, in one snapshot of PET-MAD's zero-point and 300 K vibrations. The sheet is cut from the 2H crystal, as r²SCAN+rVV10 relaxes that. Its edges are the free sheet's in HSE06, each moved as spin–orbit coupling moves r²SCAN's. The code is our DFT code, but for the crystal, the spin–orbit shifts and the glass's ε∞, which are VASP's.", "check_against_measurements": {"summary": "This method failed its check, against 20 barriers for holes by photoemission on MoS₂ and WS₂ of one or more layers. A change of insulator was 1.31 eV off (root mean square), where 0.5 was allowed and predicting no change gives 1.28. The values were 1.0 eV off, and the worst, one each of TiO₂ and ZnO, 2.5 eV. Three changes of channel on silica were 0.95 eV off, against 0.57. Six conduction edges by internal photoemission were from 0.4 eV too low to 1.4 eV too high. These figures are from before hydrogen was tethered to the anions in the melt. The channel's gap, which the barrier for electrons subtracts, is unchecked, as are the density, the permittivity and the bonds.", "properties": {}}, "caveats": ["The barriers rest on the dipoles of the film's faces, which the potential and the assumed amount of hydrogen set, and the standard errors leave that out. The potential feels no long-range field, and nothing keeps a film unpolarised. So a stack's barriers are for the film's middle, between faces whose own can differ by 2 eV. An insulator that is grown on a sheet may meet it quite differently, and its screening of the sheet's gap isn't included.", "A stack has a gap if r²SCAN gives it over 0.3 eV at its one k-point. The others are averaged in, and the mean is unsound if they are the majority.", "By our own rule, a cell is partly crystallised if its cations' strongest Bragg peak is over half a perfect crystal's. Glassy ones have 0.15 to 0.4 of it, and some lie between.", "The hybrid's gaps of these glasses can miss those of real films by about 2 eV either way. Silica's is 9.9 eV against a measured 8.9 (Afanas'ev and Stesmans, 2000).", "The quick quench leaves defects in some films, such as molecules of water, or silicon with under four anions."], "against_photoemission": "This very pair wasn't compared. In the check's Hf₀.₆₄Al₀.₃₆O₁.₈₂ on multilayer MoS₂, the barrier for holes is 0.34 eV below one group's measured value. This design may miss by another amount.", "this_stack": {"electron_barrier_ev": 1.792, "hole_barrier_ev": 2.496, "r2scan_gap_at_one_k_point_ev": 2.128}, "mean_of_all_stacks": {"electron_barrier_ev": 2.3, "hole_barrier_ev": 1.988, "percent_with_a_gap": 100.0}, "partly_crystallised": false, "strongest_bragg_peak_of_the_cations": 0.19, "closest_pair_across_without_hydrogen": {"atoms": "S–O", "angstrom": 2.94}, "hydrogens_on_no_anion": 0, "oxygens_with_two_or_more_hydrogens": 1, "quench_ps": 14.4, "structure_from_learned_potential": {"lattice_angstrom": [[11.0, 0.0, 0.0], [-5.5, 9.526, 0.0], [0.0, 0.0, 24.772]], "sites_fractional": [["Mo", 0.172, 0.6787, 0.0545], ["S", 0.8375, 0.3452, 0.9922], ["S", 0.8399, 0.3471, 0.1178], ["Mo", 0.3387, 0.0119, 0.0546], ["S", 0.0048, 0.6786, 0.992], ["S", 0.0057, 0.6789, 0.1175], ["Mo", 0.1713, 0.1778, 0.0539], ["S", 0.8397, 0.8463, 0.9927], ["S", 0.8384, 0.8443, 0.1177], ["Mo", 0.3379, 0.5115, 0.0538], ["S", 0.0033, 0.1777, 0.992], ["S", 0.0065, 0.1801, 0.1175], ["Mo", 0.5045, 0.8445, 0.0552], ["S", 0.1707, 0.5116, 0.9914], ["S", 0.1717, 0.5117, 0.1168], ["Mo", 0.5048, 0.3443, 0.0543], ["S", 0.1718, 0.0107, 0.9917], ["S", 0.1722, 0.0125, 0.1172], ["Mo", 0.6722, 0.6779, 0.0543], ["S", 0.3386, 0.3446, 0.9909], ["S", 0.337, 0.3456, 0.116], ["Mo", 0.839, 0.0122, 0.0557], ["S", 0.5052, 0.6786, 0.9919], ["S", 0.5058, 0.6771, 0.1167], ["Mo", 0.672, 0.1807, 0.0558], ["S", 0.3396, 0.8456, 0.9918], ["S", 0.3379, 0.8456, 0.1175], ["Mo", 0.8387, 0.5118, 0.0548], ["S", 0.5061, 0.178, 0.992], ["S", 0.5039, 0.1786, 0.1177], ["Mo", 0.0058, 0.8452, 0.0549], ["S", 0.6724, 0.5114, 0.9917], ["S", 0.6713, 0.5116, 0.1172], ["Mo", 0.0043, 0.3452, 0.0544], ["S", 0.6722, 0.015, 0.9944], ["S", 0.6713, 0.0121, 0.1183], ["Al", 0.0291, 0.0058, 0.712], ["O", 0.664, 0.8172, 0.784], ["O", 0.5689, 0.3016, 0.5241], ["Hf", 0.6282, 0.4988, 0.5554], ["Hf", 0.2553, 0.5396, 0.7952], ["O", 0.4167, 0.4234, 0.5334], ["O", 0.5389, 0.958, 0.7509], ["O", 0.3005, 0.8777, 0.2705], ["O", 0.8084, 0.5371, 0.513], ["O", 0.0891, 0.5783, 0.8111], ["O", 0.4079, 0.3203, 0.2275], ["Hf", 0.4911, 0.963, 0.6696], ["O", 0.2903, 0.8634, 0.3841], ["O", 0.3594, 0.6818, 0.3267], ["O", 0.8751, 0.4103, 0.6724], ["Al", 0.6634, 0.0537, 0.3215], ["O", 0.7285, 0.1229, 0.6737], ["O", 0.9141, 0.6691, 0.7869], ["O", 0.6671, 0.8599, 0.8932], ["O", 0.5396, 0.0851, 0.3524], ["Hf", 0.6561, 0.5212, 0.3829], ["Hf", 0.8015, 0.8907, 0.5182], ["O", 0.5442, 0.3545, 0.3329], ["O", 0.8654, 0.8292, 0.5984], ["Hf", 0.5591, 0.7635, 0.3526], ["Hf", 0.4843, 0.9684, 0.4247], ["O", 0.0461, 0.5279, 0.3616], ["O", 0.3714, 0.7849, 0.6155], ["O", 0.3634, 0.6817, 0.2116], ["O", 0.3786, 0.6577, 0.5272], ["O", 0.851, 0.0102, 0.456], ["Al", 0.2679, 0.3322, 0.5801], ["O", 0.2437, 0.1548, 0.5489], ["Al", 0.3909, 0.7908, 0.2655], ["O", 0.3939, 0.9152, 0.5059], ["Al", 0.2105, 0.3332, 0.3866], ["O", 0.5441, 0.0852, 0.5994], ["Hf", 0.9154, 0.2668, 0.7157], ["Hf", 0.0146, 0.1945, 0.4742], ["O", 0.1546, 0.6771, 0.6959], ["Al", 0.1298, 0.8054, 0.658], ["Hf", 0.3267, 0.1425, 0.6949], ["Al", 0.8027, 0.721, 0.6609], ["O", 0.1449, 0.8245, 0.5839], ["Hf", 0.2319, 0.6556, 0.3919], ["O", 0.0622, 0.8744, 0.3345], ["O", 0.9506, 0.1051, 0.7019], ["O", 0.579, 0.895, 0.2837], ["O", 0.8584, 0.8526, 0.7168], ["O", 0.1263, 0.3324, 0.541], ["Hf", 0.6961, 0.2767, 0.6359], ["O", 0.0935, 0.4422, 0.7375], ["O", 0.7415, 0.3707, 0.4117], ["Hf", 0.3777, 0.2405, 0.4844], ["O", 0.2711, 0.4971, 0.4217], ["O", 0.9673, 0.0675, 0.5472], ["O", 0.6189, 0.4051, 0.6258], ["Hf", 0.9611, 0.5585, 0.7398], ["O", 0.6138, 0.6726, 0.4122], ["O", 0.6409, 0.6418, 0.3165], ["O", 0.5971, 0.0632, 0.8522], ["O", 0.6391, 0.1081, 0.4805], ["O", 0.641, 0.913, 0.5513], ["O", 0.8567, 0.6512, 0.3991], ["O", 0.1146, 0.9889, 0.6537], ["Hf", 0.7482, 0.3181, 0.4899], ["O", 0.2088, 0.2292, 0.4441], ["Hf", 0.747, 0.6859, 0.7873], ["O", 0.8556, 0.8255, 0.8558], ["O", 0.8007, 0.1218, 0.775], ["O", 0.3187, 0.1188, 0.3237], ["O", 0.274, 0.392, 0.83], ["O", 0.4236, 0.133, 0.4315], ["O", 0.0607, 0.3378, 0.6439], ["O", 0.6232, 0.6275, 0.621], ["Hf", 0.2028, 0.5388, 0.6639], ["O", 0.533, 0.1732, 0.7007], ["Hf", 0.7403, 0.9589, 0.7225], ["O", 0.5988, 0.5303, 0.8283], ["O", 0.6328, 0.6781, 0.5208], ["O", 0.4885, 0.2137, 0.8184], ["Hf", 0.6289, 0.1714, 0.7849], ["O", 0.5962, 0.8432, 0.6634], ["Hf", 0.5545, 0.8764, 0.8322], ["O", 0.6517, 0.9573, 0.3822], ["Hf", 0.2436, 0.7321, 0.5436], ["O", 0.3687, 0.7114, 0.836], ["O", 0.1323, 0.6723, 0.4701], ["O", 0.9755, 0.8534, 0.4998], ["Al", 0.2356, 0.9298, 0.3228], ["O", 0.3533, 0.5194, 0.6191], ["O", 0.0278, 0.2517, 0.3897], ["Al", 0.0126, 0.3719, 0.5797], ["O", 0.3261, 0.2872, 0.6422], ["O", 0.428, 0.3392, 0.7366], ["Hf", 0.5182, 0.726, 0.5919], ["O", 0.3619, 0.5599, 0.7219], ["Hf", 0.452, 0.5855, 0.467], ["O", 0.4418, 0.7594, 0.427], ["O", 0.9248, 0.3193, 0.4654], ["O", 0.1158, 0.5562, 0.5874], ["O", 0.8288, 0.308, 0.5678], ["O", 0.1818, 0.0827, 0.7502], ["O", 0.3018, 0.9443, 0.6804], ["Hf", 0.0709, 0.9657, 0.5732], ["O", 0.4987, 0.4243, 0.4391], ["Al", 0.3754, 0.2897, 0.2946], ["O", 0.2948, 0.3648, 0.3273], ["Hf", 0.9559, 0.6853, 0.4655], ["O", 0.8087, 0.2169, 0.3157], ["Al", 0.4707, 0.1898, 0.3641], ["O", 0.6722, 0.597, 0.7136], ["Hf", 0.9036, 0.3358, 0.3775], ["Al", 0.5565, 0.0114, 0.5395], ["Hf", 0.4752, 0.4844, 0.6793], ["O", 0.9458, 0.692, 0.6736], ["Hf", 0.4323, 0.3536, 0.8154], ["O", 0.8101, 0.3565, 0.7679], ["H", 0.6355, 0.6165, 0.279], ["H", 0.3467, 0.5888, 0.2189], ["H", 0.9909, 0.7774, 0.3348], ["H", 0.4415, 0.2695, 0.2067], ["H", 0.9121, 0.8068, 0.8803], ["H", 0.7865, 0.8461, 0.877], ["H", 0.0975, 0.6458, 0.8375], ["H", 0.696, 0.9352, 0.919]]}, "structure_after_r2scan": {"lattice_angstrom": [[11.0, 0.0, 0.0], [-5.5, 9.526, 0.0], [0.0, 0.0, 24.772]], "sites_fractional": [["Mo", 0.2061, 0.723, 0.0462], ["S", 0.8718, 0.3896, 0.9832], ["S", 0.8733, 0.3908, 0.1095], ["Mo", 0.3729, 0.0561, 0.0463], ["S", 0.0395, 0.7234, 0.9832], ["S", 0.0396, 0.7228, 0.1094], ["Mo", 0.2061, 0.2231, 0.0461], ["S", 0.874, 0.8902, 0.984], ["S", 0.8725, 0.889, 0.1097], ["Mo", 0.3722, 0.5561, 0.0462], ["S", 0.0387, 0.2223, 0.9832], ["S", 0.0402, 0.2238, 0.1094], ["Mo", 0.5389, 0.8889, 0.0467], ["S", 0.2054, 0.5561, 0.9829], ["S", 0.2049, 0.5555, 0.1088], ["Mo", 0.539, 0.3899, 0.0462], ["S", 0.2063, 0.0561, 0.9832], ["S", 0.2066, 0.0569, 0.1095], ["Mo", 0.7057, 0.7229, 0.0461], ["S", 0.3727, 0.3894, 0.9827], ["S", 0.3722, 0.3902, 0.109], ["Mo", 0.8732, 0.0566, 0.047], ["S", 0.5377, 0.7216, 0.9836], ["S", 0.5396, 0.7222, 0.1093], ["Mo", 0.706, 0.2244, 0.047], ["S", 0.3732, 0.8895, 0.9832], ["S", 0.3724, 0.8891, 0.1096], ["Mo", 0.8727, 0.5566, 0.0462], ["S", 0.5395, 0.2232, 0.9833], ["S", 0.5384, 0.2234, 0.1096], ["Mo", 0.04, 0.8899, 0.0467], ["S", 0.706, 0.5565, 0.983], ["S", 0.7057, 0.5564, 0.1092], ["Mo", 0.0386, 0.3893, 0.046], ["S", 0.7064, 0.0585, 0.9851], ["S", 0.7057, 0.0564, 0.1099], ["Al", 0.0181, 0.9906, 0.7165], ["O", 0.6459, 0.7978, 0.784], ["O", 0.5584, 0.2872, 0.5266], ["Hf", 0.6175, 0.4843, 0.5579], ["Hf", 0.2462, 0.528, 0.7986], ["O", 0.406, 0.4094, 0.5366], ["O", 0.5257, 0.944, 0.7533], ["O", 0.2897, 0.8585, 0.2732], ["O", 0.799, 0.5227, 0.5162], ["O", 0.0838, 0.5727, 0.813], ["O", 0.395, 0.3028, 0.2289], ["Hf", 0.4796, 0.9487, 0.6721], ["O", 0.2788, 0.8487, 0.3868], ["O", 0.3508, 0.6686, 0.3293], ["O", 0.8635, 0.3959, 0.6761], ["Al", 0.6545, 0.041, 0.3249], ["O", 0.719, 0.1097, 0.6773], ["O", 0.8968, 0.6478, 0.7908], ["O", 0.6917, 0.8854, 0.8881], ["O", 0.5313, 0.0731, 0.3561], ["Hf", 0.6443, 0.5062, 0.3854], ["Hf", 0.7914, 0.8771, 0.5213], ["O", 0.5308, 0.3383, 0.3363], ["O", 0.8545, 0.8164, 0.602], ["Hf", 0.5503, 0.7507, 0.355], ["Hf", 0.4738, 0.9542, 0.4275], ["O", 0.0371, 0.5144, 0.3646], ["O", 0.3599, 0.7702, 0.6183], ["O", 0.3797, 0.677, 0.2134], ["O", 0.3671, 0.6427, 0.5301], ["O", 0.8415, 0.9961, 0.4591], ["Al", 0.2583, 0.3192, 0.5834], ["O", 0.233, 0.1401, 0.5521], ["Al", 0.3857, 0.7778, 0.2672], ["O", 0.3827, 0.8998, 0.5089], ["Al", 0.2002, 0.318, 0.3893], ["O", 0.5353, 0.0708, 0.6022], ["Hf", 0.9037, 0.2519, 0.7204], ["Hf", 0.0054, 0.1807, 0.4773], ["O", 0.1455, 0.6637, 0.6988], ["Al", 0.1204, 0.7912, 0.6611], ["Hf", 0.3161, 0.1296, 0.6992], ["Al", 0.7919, 0.706, 0.6635], ["O", 0.1346, 0.8103, 0.5872], ["Hf", 0.2231, 0.6417, 0.3943], ["O", 0.0504, 0.8584, 0.3352], ["O", 0.9415, 0.0917, 0.7079], ["O", 0.571, 0.8836, 0.2869], ["O", 0.847, 0.8375, 0.7192], ["O", 0.1154, 0.3178, 0.5444], ["Hf", 0.6863, 0.2634, 0.6391], ["O", 0.0823, 0.4291, 0.7411], ["O", 0.7337, 0.3594, 0.4152], ["Hf", 0.3672, 0.2253, 0.4879], ["O", 0.2609, 0.4822, 0.4242], ["O", 0.9571, 0.0534, 0.5503], ["O", 0.6103, 0.3923, 0.628], ["Hf", 0.9501, 0.5444, 0.743], ["O", 0.6019, 0.6574, 0.4146], ["O", 0.6289, 0.6258, 0.319], ["O", 0.5787, 0.0503, 0.8543], ["O", 0.6277, 0.0949, 0.4834], ["O", 0.6293, 0.8983, 0.5535], ["O", 0.8456, 0.6385, 0.4026], ["O", 0.1036, 0.9772, 0.6573], ["Hf", 0.7387, 0.3045, 0.4932], ["O", 0.1996, 0.2162, 0.4474], ["Hf", 0.7331, 0.6706, 0.7897], ["O", 0.8629, 0.8374, 0.8462], ["O", 0.7836, 0.1026, 0.7788], ["O", 0.3076, 0.1011, 0.325], ["O", 0.2577, 0.3757, 0.8316], ["O", 0.4103, 0.1175, 0.4343], ["O", 0.0478, 0.3221, 0.6476], ["O", 0.6118, 0.6136, 0.6236], ["Hf", 0.1912, 0.5235, 0.6676], ["O", 0.5233, 0.161, 0.7028], ["Hf", 0.7297, 0.9438, 0.7248], ["O", 0.583, 0.5159, 0.8307], ["O", 0.6225, 0.6639, 0.5234], ["O", 0.4697, 0.1957, 0.8178], ["Hf", 0.6151, 0.1579, 0.787], ["O", 0.5852, 0.8302, 0.6654], ["Hf", 0.5461, 0.8675, 0.833], ["O", 0.6421, 0.9438, 0.3855], ["Hf", 0.2322, 0.7164, 0.5465], ["O", 0.3661, 0.6958, 0.8404], ["O", 0.1218, 0.6577, 0.473], ["O", 0.9638, 0.8364, 0.5036], ["Al", 0.2235, 0.9118, 0.3246], ["O", 0.3416, 0.504, 0.6222], ["O", 0.0182, 0.2388, 0.3931], ["Al", 0.0016, 0.3566, 0.5834], ["O", 0.3167, 0.2727, 0.6453], ["O", 0.4156, 0.3274, 0.7402], ["Hf", 0.5075, 0.7121, 0.5948], ["O", 0.3513, 0.5475, 0.725], ["Hf", 0.4412, 0.5714, 0.4698], ["O", 0.4318, 0.7453, 0.43], ["O", 0.9132, 0.3031, 0.4684], ["O", 0.105, 0.5409, 0.5907], ["O", 0.8187, 0.2932, 0.571], ["O", 0.1711, 0.0666, 0.7545], ["O", 0.2912, 0.9315, 0.6836], ["Hf", 0.0604, 0.9514, 0.5771], ["O", 0.4901, 0.4112, 0.4431], ["Al", 0.3629, 0.2721, 0.296], ["O", 0.2832, 0.3465, 0.3301], ["Hf", 0.9453, 0.6703, 0.4687], ["O", 0.7998, 0.204, 0.3195], ["Al", 0.4564, 0.173, 0.3668], ["O", 0.6623, 0.5813, 0.7159], ["Hf", 0.8942, 0.3228, 0.3809], ["Al", 0.5455, 0.9972, 0.542], ["Hf", 0.4641, 0.4711, 0.6827], ["O", 0.9369, 0.6792, 0.677], ["Hf", 0.4168, 0.3378, 0.8194], ["O", 0.7999, 0.3413, 0.7714], ["H", 0.6191, 0.5995, 0.2815], ["H", 0.3113, 0.5789, 0.2124], ["H", 0.9761, 0.7652, 0.3425], ["H", 0.4285, 0.2541, 0.2069], ["H", 0.9348, 0.8359, 0.8677], ["H", 0.8012, 0.8678, 0.8689], ["H", 0.0874, 0.6364, 0.8404], ["H", 0.7279, 0.973, 0.9076]]}, "definitions": "The barrier for holes is the channel's valence edge less the insulator's, and that for electrons is the insulator's conduction edge less the channel's. By our own rule, the glass's valence edge passes over one filled level for every 20 anions, which in oxides usually puts it 0.2 to 0.7 eV under the highest, and with nitrogen can put it further. Its conduction edge passes over up to as many empty levels that are spread over fewer than ten atoms.", "run_times": ["r²SCAN and HSE06 on the channel in our DFT code, 2 runs (3 to 12 atoms): 8 to 30 s each on 16 vCPUs (AMD EPYC, Intel Xeon).", "melt, quench and vibrations of the glass with PET-MAD, 6 runs (114 atoms): 2,317 to 2,909 s each on 4 vCPUs (AMD EPYC).", "r²SCAN relaxation of the glass in our DFT code, 6 runs (114 atoms): 196 to 564 s each on 16 vCPUs (AMD EPYC, Intel Xeon).", "levels of the glass in our DFT code, once with HSE06 and twice with dielectric-dependent PBE0, 6 runs (114 atoms): 466 to 752 s each on 16 vCPUs (AMD EPYC).", "melt and quench of the film with PET-MAD, 16 runs (126 atoms): 945 to 2,497 s each on 4 vCPUs (AMD EPYC, Intel Xeon).", "relaxation of the sheet on the film with PET-MAD and D3, 16 runs (162 atoms): 515 to 1,182 s each on 4 vCPUs (AMD EPYC).", "r²SCAN+rVV10 relaxation of the stack in our DFT code, 16 runs (162 atoms): 81 to 171 s each on 16 vCPUs (AMD EPYC, Intel Xeon)."]}